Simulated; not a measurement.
{"formula": "YMg5", "space_group": "P4/mmm", "property": "magnetic moments under pressure", "method": {"name": "r²SCAN, from cells of slightly less and more volume with the shape and atoms relaxed, at 0 K", "program": "dft", "known_error": "In our tests of r²SCAN on three strongly magnetic metals, the net moment's fall with pressure was within 12% of the measured one in two of them, but three times too small in YFe₂, and in 29 crystals whose d ln m/d ln V was 1 or more, another meta-GGA found no magnetic order in half, and typically differed by a factor of two in the rest."}, "caution": "The crystal's structure or ground state is in some doubt; see the notes after the results.", "structure": {"cell": {"a": 3.528, "c": 11.647}, "sites": [["Y", "1a", 0, 0, 0], ["Mg", "1d", 0.5, 0.5, 0.5], ["Mg", "2g", 0, 0, 0.3417], ["Mg", "2h", 0.5, 0.5, 0.1887]], "relaxed_in": "r²SCAN", "starting_structure": "a calculated one from the Alexandria database"}, "values": {"log_moment_slope_with_log_volume": 1.66, "hydrostatic_bulk_modulus_GPa": 40.6}, "ground_state": {"method": "r²SCAN", "program": "dft", "energy_above_hull_meV_per_atom": 25, "magnetic_order": "antiferromagnetic", "kind_of_order_is_decided_in_this_method": false}, "notes_on_the_results": {"notes": ["With 2% less and more volume (steps of 0.02 in ln V), and the shape and atoms relaxed, in the same magnetic order, the pressure changes by +0.84 and −0.78 GPa, which is a bulk modulus of 40.6 GPa. Each 1% of volume changes a by 0.33% and c by 0.34%.", "The integral of the spin density's size, which is 0.09 μB per atom, changes by −3.41% when squeezed and by +3.22% when stretched, so d ln m/d ln V is 1.66.", "The remaining notes are on the crystal's structure and ground state.", "The magnetic order is undecided, since the lowest states are too close to rank with confidence. DFT often gives a metal weak moments that the real one lacks, so this one's may not be real."]}, "run_times": {"this_property": ["r²SCAN relaxation in a fixed cell, 7 runs (12 atoms, 392 k-points, spin-polarised): from 12 s (2 steps) to 28 s (3 steps) on 16 vCPUs, summing to 2.2 min."]}}